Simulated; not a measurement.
{"formula": "MgInGa4", "space_group": "Immm", "property": "Bader charges", "method": {"name": "r²SCAN, with Bader's analysis of the density", "program": "our DFT code", "known_error": "In our tests on over 100 crystals, our DFT code's and VASP's mean charges of an element differed by 0.01 e in the median, and by about 0.3 e at most, in perchlorates, where our DFT code's match a calculation with all the electrons."}, "notes": ["A Bader charge is not an oxidation state: in a salt it's usually smaller, and in an alloy it also counts how the atoms share the space.", "Our own script averages the atoms' charges, and gives any maximum of the density on a bond between two like atoms of a non-metal or metalloid to those atoms.", "Electrons between the atoms, as in an electride, count as an atom's unless the density has a maximum there."], "structure": {"cell": {"a": 4.245, "b": 7.243, "c": 7.912}, "sites": [["Mg", "2a", 0, 0, 0], ["In", "2d", 0.5, 0, 0.5], ["Ga", "8l", 0, 0.3056, 0.3268]], "relaxed_in": "r²SCAN", "starting_structure": "a calculated one from the Alexandria database"}, "values": {"mean_charges_e": {"Mg": 1.56, "In": 0.29, "Ga": -0.46}, "mean_basin_volumes_Å3": {"Mg": 7.0, "In": 24.6, "Ga": 22.5}}, "ground_state": {"method": "r²SCAN", "program": "our DFT code", "energy_above_hull_meV_per_atom": 83, "magnetic_order": "none"}, "run_times": {"this_property": ["Our DFT code, r²SCAN single point with Bader charges (6 atoms, 720 k-points): 22 s on 4 vCPUs (AMD EPYC)."]}}